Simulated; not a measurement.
{"formula": "C12H16CoN2O8", "space_group": "Imm2", "property": "electric field gradients and quadrupole couplings", "method": {"name": "r²SCAN+rVV10", "program": "dft", "known_error": "In our tests on 74 crystals, none a known magnet or with a U, 83 quadrupole couplings lay typically 10% from the measured ones, but small ones can be far off, and in four salts with nearly degenerate d orbitals Fe's Mössbauer splittings were mostly 1.6 to 3 times too large."}, "notes": ["The gradients are for atoms at rest. Vzz is the tensor's principal value of largest size. A coupling is the size of eQVzz/h, for the isotope's tabulated quadrupole moment Q (Stone, IAEA, INDC(NDS)-0833, 2021). A site's number counts its element's sites in the structure's order.", "The gradients are those of the magnetic state, whose order, uneven filling of the orbitals or slight distortion can give a site a gradient or an asymmetry that the structure's symmetry forbids. Where it makes a site's atoms differ, the largest is given. An NQR line leaves out the hyperfine field of that order, which would split it.", "Our tests had no ²H, and no ¹⁴N in a molecule. Where water or a CH₃, NH₃ or NH₄ group turns, a measured coupling is an average, and can be far smaller.", "The remaining notes are on the crystal's structure and ground state.", "Without a U, the gap in r²SCAN+rVV10 of a compound with moments on an open d shell can be several times too narrow.", "r²SCAN+rVV10 can choose the wrong magnetic order, or give one to a crystal that really has none."], "caution": "Some of these results are doubtful; see the notes after them.", "structure": {"cell": {"a": 9.365, "b": 10.174, "c": 7.109}, "sites": [["N", "2a", 0, 0, -0.012], ["N", "2a", 0, 0, 0.381], ["H", "4c", 0.2205, 0, 0.0072], ["H", "4c", 0.2215, 0, 0.3593], ["H", "4d", 0, 0.2572, 0.3971], ["H", "4d", 0, 0.3777, 0.695], ["H", "8e", 0.1454, 0.2106, 0.7952], ["H", "8e", 0.2378, 0.1594, 0.6172], ["Co", "2a", 0, 0, 0.6846], ["C", "4c", 0.1217, 0, 0.0866], ["C", "4c", 0.1219, 0, 0.2818], ["C", "4d", 0, 0.3509, 0.0479], ["C", "4d", 0, 0.3637, 0.3955], ["C", "4d", 0, 0.4313, 0.2251], ["C", "4d", 0, 0.4318, 0.5644], ["O", "8e", 0.1192, 0.3181, 0.9801], ["O", "8e", 0.1518, 0.1443, 0.6949]], "relaxed_in": "r²SCAN+rVV10", "starting_structure": "a measured one from the Crystallography Open Database"}, "values": {"sites": {"N1": {"Vzz_1e21_V_per_m2": -8.18, "asymmetry": 0.45, "isotope": "14N", "quadrupole_coupling_size_MHz": 4.04, "highest_NQR_line_MHz": 3.48}, "N2": {"Vzz_1e21_V_per_m2": -8.15, "asymmetry": 0.44, "isotope": "14N", "quadrupole_coupling_size_MHz": 4.03, "highest_NQR_line_MHz": 3.46}, "H1": {"Vzz_1e21_V_per_m2": 2.76, "asymmetry": 0.06, "isotope": "2H", "quadrupole_coupling_size_MHz": 0.191, "highest_NQR_line_MHz": 0.146}, "H2": {"Vzz_1e21_V_per_m2": 2.75, "asymmetry": 0.09, "isotope": "2H", "quadrupole_coupling_size_MHz": 0.19, "highest_NQR_line_MHz": 0.147}, "H3": {"Vzz_1e21_V_per_m2": 2.88, "asymmetry": 0.06, "isotope": "2H", "quadrupole_coupling_size_MHz": 0.199, "highest_NQR_line_MHz": 0.153}, "H4": {"Vzz_1e21_V_per_m2": 2.91, "asymmetry": 0.06, "isotope": "2H", "quadrupole_coupling_size_MHz": 0.201, "highest_NQR_line_MHz": 0.154}, "H5": {"Vzz_1e21_V_per_m2": 3.23, "asymmetry": 0.15, "isotope": "2H", "quadrupole_coupling_size_MHz": 0.223, "highest_NQR_line_MHz": 0.176}, "H6": {"Vzz_1e21_V_per_m2": 3.05, "asymmetry": 0.15, "isotope": "2H", "quadrupole_coupling_size_MHz": 0.211, "highest_NQR_line_MHz": 0.166}, "Co": {"Vzz_1e21_V_per_m2": -22.8, "asymmetry": 0.11, "Vzz_axis": "towards a neighbouring N", "isotope": "59Co", "quadrupole_coupling_size_MHz": 231, "highest_NQR_line_MHz": 49.5}, "C1": {"Vzz_1e21_V_per_m2": 3.27, "asymmetry": 0.76}, "C2": {"Vzz_1e21_V_per_m2": 2.97, "asymmetry": 0.85}, "C3": {"Vzz_1e21_V_per_m2": 3.88, "asymmetry": 0.34}, "C4": {"Vzz_1e21_V_per_m2": 2.83, "asymmetry": 0.19}, "C5": {"Vzz_1e21_V_per_m2": 2.13, "asymmetry": 0.42}, "C6": {"Vzz_1e21_V_per_m2": 3.21, "asymmetry": 0.04}, "O1": {"Vzz_1e21_V_per_m2": -11.9, "asymmetry": 0.61, "isotope": "17O", "quadrupole_coupling_size_MHz": 7.38, "highest_NQR_line_MHz": 2.08}, "O2": {"Vzz_1e21_V_per_m2": -14.6, "asymmetry": 0.57, "isotope": "17O", "quadrupole_coupling_size_MHz": 9.02, "highest_NQR_line_MHz": 2.56}}}, "ground_state": {"method": "r²SCAN+rVV10", "program": "dft", "energy_above_hull_meV_per_atom": 151, "magnetic_order": "antiferromagnetic"}, "notes_on_the_results": {"notes": ["By Löwdin's projections, Co's d orbitals hold 7.23 electrons, and dxy + dx²−y² − (dxz + dyz)/2 − dz² is −0.86, with z along the axis of Vzz. These counts move charge from anions to cations, so they compare only between sites with like neighbours, and to about 0.03 electron. A positive imbalance makes Vzz more positive, but uneven p orbitals, which aren't counted, often outweigh it.", "Where the asymmetry is near 1, Vzz's sign and axis say little.", "The remaining notes are on the crystal's structure and ground state.", "In its magnetic order, a distortion strains the crystal by up to 0.4% and shifts atoms by up to 0.01 Å, which is averaged out in the structure that is given."]}, "run_times": {"this_property": ["r²SCAN+rVV10 single point with electric field gradients (78 atoms, 72 k-points, spin-polarised): 3.5 min on 16 vCPUs (AMD EPYC).", "r²SCAN+rVV10 single point (78 atoms, 72 k-points, spin-polarised): 4.0 min on 16 vCPUs (AMD EPYC).", "Together these used 2.0 vCPU-hours."]}}